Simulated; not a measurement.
{"formula": "C17H14ClCuN5O2", "space_group": "P-1", "property": "electric field gradients and quadrupole couplings", "method": {"name": "r²SCAN+rVV10", "program": "dft", "known_error": "In our tests on 74 crystals, none a known magnet or with a U, 83 quadrupole couplings lay typically 10% from the measured ones, but small ones can be far off, and in four salts with nearly degenerate d orbitals Fe's Mössbauer splittings were mostly 1.6 to 3 times too large."}, "notes": ["The gradients are for atoms at rest. Vzz is the tensor's principal value of largest size. A coupling is the size of eQVzz/h, for the isotope's tabulated quadrupole moment Q (Stone, IAEA, INDC(NDS)-0833, 2021). A site's number counts its element's sites in the structure's order.", "The gradients are those of the magnetic state, whose order, uneven filling of the orbitals or slight distortion can give a site a gradient or an asymmetry that the structure's symmetry forbids. Where it makes a site's atoms differ, the largest is given. An NQR line leaves out the hyperfine field of that order, which would split it.", "Our tests had no ²H, and no ¹⁴N in a molecule. Where water or a CH₃, NH₃ or NH₄ group turns, a measured coupling is an average, and can be far smaller.", "The remaining notes are on the crystal's structure and ground state.", "r²SCAN binds monovalent Cu in halides too weakly against divalent Cu and the metal, by 0.3 to 0.5 eV for each Cu atom in our tests against measurement. So it makes the real CuCl, CuBr and CuI unstable, and halides with less Cu too stable.", "Without a U, the gap in r²SCAN+rVV10 of a compound with moments on an open d shell can be several times too narrow.", "r²SCAN+rVV10 can choose the wrong magnetic order, or give one to a crystal that really has none."], "caution": "Some of these results are doubtful; see the notes after them.", "structure": {"cell": {"a": 7.267, "b": 9.877, "c": 11.961, "alpha": 108.62, "beta": 90.44, "gamma": 100.32}, "sites": [["Cu", "2i", 0.0831, 0.1656, 0.3041], ["C", "2i", 0.0265, 0.8423, 0.2572], ["C", "2i", 0.0482, 0.7195, 0.2865], ["C", "2i", 0.1407, 0.7367, 0.3925], ["C", "2i", 0.1767, 0.9269, 0.9196], ["C", "2i", 0.1882, 0.9943, 0.4318], ["C", "2i", 0.2146, 0.8774, 0.4691], ["C", "2i", 0.2238, 0.3842, 0.0449], ["C", "2i", 0.262, 0.1398, 0.5034], ["C", "2i", 0.2775, 0.9192, 0.015], ["C", "2i", 0.2988, 0.3838, 0.5254], ["C", "2i", 0.315, 0.908, 0.5801], ["C", "2i", 0.3231, 0.0427, 0.1147], ["C", "2i", 0.3355, 0.7836, 0.0123], ["C", "2i", 0.3638, 0.1674, 0.6115], ["C", "2i", 0.3878, 0.0473, 0.6484], ["C", "2i", 0.4053, 0.4217, 0.6328], ["C", "2i", 0.4383, 0.3139, 0.6761], ["O", "2i", 0.3017, 0.3847, 0.9363], ["O", "2i", 0.4334, 0.7804, 0.0975], ["N", "2i", 0.0938, 0.9236, 0.8346], ["N", "2i", 0.0946, 0.9759, 0.3284], ["N", "2i", 0.2305, 0.2465, 0.4618], ["N", "2i", 0.2796, 0.665, 0.9176], ["N", "2i", 0.3525, 0.1462, 0.1988], ["H", "2i", 0.0117, 0.3875, 0.7737], ["H", "2i", 0.0506, 0.168, 0.8239], ["H", "2i", 0.1378, 0.278, 0.0376], ["H", "2i", 0.1345, 0.4656, 0.0679], ["H", "2i", 0.1544, 0.6425, 0.4173], ["H", "2i", 0.199, 0.6665, 0.8485], ["H", "2i", 0.2656, 0.4653, 0.49], ["H", "2i", 0.3076, 0.5679, 0.9194], ["H", "2i", 0.3323, 0.4109, 0.1167], ["H", "2i", 0.3331, 0.8176, 0.6096], ["H", "2i", 0.4038, 0.3291, 0.9254], ["H", "2i", 0.459, 0.5358, 0.6807], ["H", "2i", 0.4638, 0.0704, 0.7329], ["H", "2i", 0.4792, 0.6608, 0.2415], ["Cl", "2i", -0.0047, 0.6197, 0.6806]], "relaxed_in": "r²SCAN+rVV10", "starting_structure": "a measured one from the Crystallography Open Database"}, "values": {"sites": {"Cu": {"Vzz_1e21_V_per_m2": -11.0, "asymmetry": 0.23, "Vzz_axis": "at 84° to its shortest bond (to N)", "isotope": "63Cu", "quadrupole_coupling_size_MHz": 58.4, "highest_NQR_line_MHz": 29.4}, "C1": {"Vzz_1e21_V_per_m2": 3.39, "asymmetry": 0.79}, "C2": {"Vzz_1e21_V_per_m2": 3.09, "asymmetry": 0.16}, "C3": {"Vzz_1e21_V_per_m2": 3.99, "asymmetry": 0.14}, "C4": {"Vzz_1e21_V_per_m2": -3.73, "asymmetry": 0.12}, "C5": {"Vzz_1e21_V_per_m2": -2.28, "asymmetry": 0.8}, "C6": {"Vzz_1e21_V_per_m2": 2.83, "asymmetry": 0.16}, "C7": {"Vzz_1e21_V_per_m2": 3.72, "asymmetry": 0.06}, "C8": {"Vzz_1e21_V_per_m2": -2.35, "asymmetry": 0.78}, "C9": {"Vzz_1e21_V_per_m2": -3.54, "asymmetry": 0.33}, "C10": {"Vzz_1e21_V_per_m2": 3.39, "asymmetry": 0.8}, "C11": {"Vzz_1e21_V_per_m2": 2.93, "asymmetry": 0.41}, "C12": {"Vzz_1e21_V_per_m2": -3.74, "asymmetry": 0.07}, "C13": {"Vzz_1e21_V_per_m2": 3.15, "asymmetry": 0.19}, "C14": {"Vzz_1e21_V_per_m2": 2.85, "asymmetry": 0.16}, "C15": {"Vzz_1e21_V_per_m2": 3.37, "asymmetry": 0.45}, "C16": {"Vzz_1e21_V_per_m2": 3.0, "asymmetry": 0.18}, "C17": {"Vzz_1e21_V_per_m2": 4.1, "asymmetry": 0.14}, "O1": {"Vzz_1e21_V_per_m2": -16.2, "asymmetry": 0.95, "isotope": "17O", "quadrupole_coupling_size_MHz": 10.0, "highest_NQR_line_MHz": 2.67}, "O2": {"Vzz_1e21_V_per_m2": -12.5, "asymmetry": 0.77, "isotope": "17O", "quadrupole_coupling_size_MHz": 7.75, "highest_NQR_line_MHz": 2.13}, "N1": {"Vzz_1e21_V_per_m2": 4.95, "asymmetry": 0.46, "isotope": "14N", "quadrupole_coupling_size_MHz": 2.45, "highest_NQR_line_MHz": 2.11}, "N2": {"Vzz_1e21_V_per_m2": -5.51, "asymmetry": 0.03, "isotope": "14N", "quadrupole_coupling_size_MHz": 2.72, "highest_NQR_line_MHz": 2.06}, "N3": {"Vzz_1e21_V_per_m2": -5.21, "asymmetry": 0.03, "isotope": "14N", "quadrupole_coupling_size_MHz": 2.57, "highest_NQR_line_MHz": 1.95}, "N4": {"Vzz_1e21_V_per_m2": -7.28, "asymmetry": 0.29, "isotope": "14N", "quadrupole_coupling_size_MHz": 3.6, "highest_NQR_line_MHz": 2.96}, "N5": {"Vzz_1e21_V_per_m2": -6.26, "asymmetry": 0.8, "isotope": "14N", "quadrupole_coupling_size_MHz": 3.09, "highest_NQR_line_MHz": 2.94}, "H1": {"Vzz_1e21_V_per_m2": 2.89, "asymmetry": 0.04, "isotope": "2H", "quadrupole_coupling_size_MHz": 0.2, "highest_NQR_line_MHz": 0.152}, "H2": {"Vzz_1e21_V_per_m2": 2.79, "asymmetry": 0.06, "isotope": "2H", "quadrupole_coupling_size_MHz": 0.193, "highest_NQR_line_MHz": 0.147}, "H3": {"Vzz_1e21_V_per_m2": 2.69, "asymmetry": 0.08, "isotope": "2H", "quadrupole_coupling_size_MHz": 0.186, "highest_NQR_line_MHz": 0.143}, "H4": {"Vzz_1e21_V_per_m2": 2.78, "asymmetry": 0.09, "isotope": "2H", "quadrupole_coupling_size_MHz": 0.192, "highest_NQR_line_MHz": 0.148}, "H5": {"Vzz_1e21_V_per_m2": 2.8, "asymmetry": 0.04, "isotope": "2H", "quadrupole_coupling_size_MHz": 0.193, "highest_NQR_line_MHz": 0.147}, "H6": {"Vzz_1e21_V_per_m2": 3.39, "asymmetry": 0.19, "isotope": "2H", "quadrupole_coupling_size_MHz": 0.234, "highest_NQR_line_MHz": 0.187}, "H7": {"Vzz_1e21_V_per_m2": 2.81, "asymmetry": 0.06, "isotope": "2H", "quadrupole_coupling_size_MHz": 0.194, "highest_NQR_line_MHz": 0.149}, "H8": {"Vzz_1e21_V_per_m2": 3.02, "asymmetry": 0.18, "isotope": "2H", "quadrupole_coupling_size_MHz": 0.209, "highest_NQR_line_MHz": 0.166}, "H9": {"Vzz_1e21_V_per_m2": 2.73, "asymmetry": 0.08, "isotope": "2H", "quadrupole_coupling_size_MHz": 0.188, "highest_NQR_line_MHz": 0.145}, "H10": {"Vzz_1e21_V_per_m2": 2.81, "asymmetry": 0.06, "isotope": "2H", "quadrupole_coupling_size_MHz": 0.194, "highest_NQR_line_MHz": 0.149}, "H11": {"Vzz_1e21_V_per_m2": 3.12, "asymmetry": 0.19, "isotope": "2H", "quadrupole_coupling_size_MHz": 0.215, "highest_NQR_line_MHz": 0.172}, "H12": {"Vzz_1e21_V_per_m2": 2.78, "asymmetry": 0.06, "isotope": "2H", "quadrupole_coupling_size_MHz": 0.192, "highest_NQR_line_MHz": 0.147}, "H13": {"Vzz_1e21_V_per_m2": 2.64, "asymmetry": 0.06, "isotope": "2H", "quadrupole_coupling_size_MHz": 0.183, "highest_NQR_line_MHz": 0.14}, "H14": {"Vzz_1e21_V_per_m2": 2.77, "asymmetry": 0.03, "isotope": "2H", "quadrupole_coupling_size_MHz": 0.192, "highest_NQR_line_MHz": 0.145}, "Cl": {"Vzz_1e21_V_per_m2": 12.9, "asymmetry": 0.11, "isotope": "35Cl", "quadrupole_coupling_size_MHz": 25.4, "highest_NQR_line_MHz": 12.7}}}, "ground_state": {"method": "r²SCAN+rVV10", "program": "dft", "energy_above_hull_meV_per_atom": 237, "magnetic_order": "ferromagnetic", "kind_of_order_is_decided_in_this_method": false}, "notes_on_the_results": {"notes": ["By Löwdin's projections, Cu's d orbitals hold 9.32 electrons, and dxy + dx²−y² − (dxz + dyz)/2 − dz² is −0.54, with z along the axis of Vzz. These counts move charge from anions to cations, so they compare only between sites with like neighbours, and to about 0.03 electron. A positive imbalance makes Vzz more positive, but uneven p orbitals, which aren't counted, often outweigh it.", "Where the asymmetry is near 1, Vzz's sign and axis say little.", "The remaining notes are on the crystal's structure and ground state.", "The magnetic order is undecided, since the lowest states are too close to rank with confidence."]}, "run_times": {"this_property": ["r²SCAN+rVV10 single point with electric field gradients (80 atoms, 64 k-points, spin-polarised): 5.0 min on 16 vCPUs (Intel Xeon).", "r²SCAN+rVV10 single point (80 atoms, 64 k-points, spin-polarised): 3.9 min on 16 vCPUs (Intel Xeon).", "Together these used 2.4 vCPU-hours."]}}